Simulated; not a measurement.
{"formula": "Cu3VSe4", "space_group": "P-43m", "property": "band gap", "method": {"name": "HSE06, without phonons or spin–orbit coupling, but for the values that name the coupling", "program": "dft", "known_error": "In our tests on nine compounds of Cu with an early transition metal, HSE06 was usually too wide, by 0.3 eV on average, and in two such oxides of Ag it was within 0.25."}, "notes": ["HSE06's band edges were sought on its k-mesh, at points where the ground state's bands lie at or near their edges, and where its own levels pointed to a narrower gap. So a place that symmetry doesn't fix is usually taken from those bands, and is only rough.", "Coordinates of k are in the reciprocal axes of the conventional cell."], "structure": {"cell": {"a": 5.582}, "sites": [["Cu", "3c", 0, 0.5, 0.5], ["V", "1b", 0.5, 0.5, 0.5], ["Se", "4e", 0.2572, 0.2572, 0.2572]], "relaxed_in": "r²SCAN", "starting_structure": "a calculated one from the Materials Project"}, "values": {"band_gap_eV": 1.73, "gap_type": "indirect", "valence_top_at": "R", "conduction_bottom_at": "X", "least_direct_gap_eV": 2.01, "least_direct_gap_at": "near k = (0.5, 0.5, 0.05)", "band_gap_with_spin_orbit_eV": 1.71}, "ground_state": {"method": "r²SCAN", "program": "dft", "energy_above_hull_meV_per_atom": 0, "band_gap_eV": 0.99, "magnetic_order": "none"}, "notes_on_the_results": {"notes": ["The gap with spin–orbit coupling is HSE06's, less the 0.02 eV that the coupling takes from the gap in r²SCAN on this structure."]}, "run_times": {"this_property": ["HSE06 single point with band energies (8 atoms, 5×5×5 k-mesh, bands at 4 k-points): 3.9 min on 16 vCPUs (Intel Xeon).", "r²SCAN+SOC single point with band energies (8 atoms, 5×5×5 k-mesh, with a search for the band edges): 64 s on 16 vCPUs (AMD EPYC).", "Together these used 80 vCPU-minutes.", "Of these, the runs added for a study of the band edges with spin–orbit coupling used 17 vCPU-minutes."]}}